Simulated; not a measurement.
{"series": "The ions of IrHₙF, in the gas", "what_changes": "the number of H ligands, n", "about": "These values are gathered from the members' own records, and the series may have further members that aren't given here. A pair of members is compared in the methods that have both. The methods disagree on it if two put it in opposite orders, each by more than any stated margin, and it's otherwise too close to tell if one is within that margin. Signs are counted likewise. A percentage is null where the mean size is within the margin. Agreement between methods doesn't show that they're right.", "quantities": [{"quantity": "the vertical ionisation energy, in eV", "methods_and_checks": ["Single points in PySCF, in a triple-zeta basis with diffuse functions (quadruple zeta for CCSD(T)), on ωB97X-D3(BJ) structures, with a shared spin–orbit shift and, unless the value is vertical, zero-point energy. A member may never have been made. The check that follows covers only the members that are marked as within it. On 24 measured vertical ionisation energies of transition metals' compounds (d⁰ and d¹⁰ halides and oxides, metallocenes and two carbonyls), ωB97M-V is off by a mean of 0.22 eV (2.3%), which passes the limit of 5% that was set beforehand, as do its trends."], "members": [{"member": "IrF", "note": "The spin–orbit shift, which is only rough for a transition metal's ions, is 0.11 eV for this value.", "ωB97M-V": 9.39, "PBE0-D3(BJ)": 9.39, "r²SCAN-D4": 9.54, "B2GP-PLYP-D3(BJ)": 9.47, "CCSD(T)": 9.4}, {"member": "IrHF", "note": "The quartet of IrHF lies too close to its doublet to be sure of its spin.", "ωB97M-V": 9.54, "PBE0-D3(BJ)": 9.5, "r²SCAN-D4": 9.44, "B2GP-PLYP-D3(BJ)": 9.57, "CCSD(T)": 9.53}, {"member": "IrH2F", "ωB97M-V": 9.6, "PBE0-D3(BJ)": 9.54, "r²SCAN-D4": 9.45, "B2GP-PLYP-D3(BJ)": 9.63, "CCSD(T)": 9.63}], "agreement": {"margin": 0.05, "all methods": {"on_each_member's_sign": {"agree": 3, "disagree": 0}, "on_each_pair's_order": {"agree": 0, "disagree": 2, "too_close_to_tell": 1}}, "PBE0-D3(BJ) against ωB97M-V": {"on_each_member's_sign": {"agree": 3, "disagree": 0}, "on_each_pair's_order": {"agree": 2, "disagree": 0, "too_close_to_tell": 1}, "mean_difference": -0.0333, "mean_absolute_difference_as_percent_of_the_mean_size": 0.4, "mean_absolute_difference_in_changes_between_members_as_percent_of_their_mean_size": 28.6}, "r²SCAN-D4 against ωB97M-V": {"on_each_member's_sign": {"agree": 3, "disagree": 0}, "on_each_pair's_order": {"agree": 0, "disagree": 2, "too_close_to_tell": 1}, "mean_difference": -0.0333, "mean_absolute_difference_as_percent_of_the_mean_size": 1.4, "mean_absolute_difference_in_changes_between_members_as_percent_of_their_mean_size": 142.9}, "B2GP-PLYP-D3(BJ) against ωB97M-V": {"on_each_member's_sign": {"agree": 3, "disagree": 0}, "on_each_pair's_order": {"agree": 3, "disagree": 0}, "mean_difference": 0.0467, "mean_absolute_difference_as_percent_of_the_mean_size": 0.5, "mean_absolute_difference_in_changes_between_members_as_percent_of_their_mean_size": 23.8}, "CCSD(T) against ωB97M-V": {"on_each_member's_sign": {"agree": 3, "disagree": 0}, "on_each_pair's_order": {"agree": 3, "disagree": 0}, "mean_difference": 0.01, "mean_absolute_difference_as_percent_of_the_mean_size": 0.2, "mean_absolute_difference_in_changes_between_members_as_percent_of_their_mean_size": 19.0}}}, {"quantity": "the adiabatic ionisation energy, in eV", "methods_and_checks": ["Single points in PySCF, in a triple-zeta basis with diffuse functions (quadruple zeta for CCSD(T)), on ωB97X-D3(BJ) structures, with a shared spin–orbit shift and, unless the value is vertical, zero-point energy. A member may never have been made. Each ion has the lowest form that any start reached. Other isomers weren't searched for, and may lie lower. The check that follows covers only the members that are marked as within it. On 23 measured adiabatic ionisation energies of transition metals' compounds (small oxides, carbonyls, Cp compounds and three monofluorides), ωB97M-V is off by a mean of 0.22 eV (2.9%), which passes the limit of 5% that was set beforehand, as do its trends."], "members": [{"member": "IrF", "note": "The spin–orbit shift, which is only rough for a transition metal's ions, is 0.12 eV for this value.", "ωB97M-V": 9.34, "PBE0-D3(BJ)": 9.34, "r²SCAN-D4": 9.49, "B2GP-PLYP-D3(BJ)": 9.43, "CCSD(T)": 9.38}, {"member": "IrHF", "note": "The quartet of IrHF lies too close to its doublet to be sure of its spin.", "ωB97M-V": 9.39, "PBE0-D3(BJ)": 9.34, "r²SCAN-D4": 9.3, "B2GP-PLYP-D3(BJ)": 9.42, "CCSD(T)": 9.4}, {"member": "IrH2F", "ωB97M-V": 9.48, "PBE0-D3(BJ)": 9.42, "r²SCAN-D4": 9.37, "B2GP-PLYP-D3(BJ)": 9.5, "CCSD(T)": 9.53}], "agreement": {"margin": 0.05, "all methods": {"on_each_member's_sign": {"agree": 3, "disagree": 0}, "on_each_pair's_order": {"agree": 1, "disagree": 1, "too_close_to_tell": 1}}, "PBE0-D3(BJ) against ωB97M-V": {"on_each_member's_sign": {"agree": 3, "disagree": 0}, "on_each_pair's_order": {"agree": 2, "disagree": 0, "too_close_to_tell": 1}, "mean_difference": -0.0367, "mean_absolute_difference_as_percent_of_the_mean_size": 0.4, "mean_absolute_difference_in_changes_between_members_as_percent_of_their_mean_size": 42.9}, "r²SCAN-D4 against ωB97M-V": {"on_each_member's_sign": {"agree": 3, "disagree": 0}, "on_each_pair's_order": {"agree": 1, "disagree": 1, "too_close_to_tell": 1}, "mean_difference": -0.0167, "mean_absolute_difference_as_percent_of_the_mean_size": 1.2, "mean_absolute_difference_in_changes_between_members_as_percent_of_their_mean_size": 185.7}, "B2GP-PLYP-D3(BJ) against ωB97M-V": {"on_each_member's_sign": {"agree": 3, "disagree": 0}, "on_each_pair's_order": {"agree": 2, "disagree": 0, "too_close_to_tell": 1}, "mean_difference": 0.0467, "mean_absolute_difference_as_percent_of_the_mean_size": 0.5, "mean_absolute_difference_in_changes_between_members_as_percent_of_their_mean_size": 50.0}, "CCSD(T) against ωB97M-V": {"on_each_member's_sign": {"agree": 3, "disagree": 0}, "on_each_pair's_order": {"agree": 2, "disagree": 0, "too_close_to_tell": 1}, "mean_difference": 0.0333, "mean_absolute_difference_as_percent_of_the_mean_size": 0.4, "mean_absolute_difference_in_changes_between_members_as_percent_of_their_mean_size": 28.6}}}, {"quantity": "the adiabatic electron affinity, in eV", "methods_and_checks": ["Single points in PySCF, in a triple-zeta basis with diffuse functions (quadruple zeta for CCSD(T)), on ωB97X-D3(BJ) structures, with a shared spin–orbit shift and, unless the value is vertical, zero-point energy. A member may never have been made. Each ion has the lowest form that any start reached. Other isomers weren't searched for, and may lie lower. The check that follows covers only the members that are marked as within it. On 36 measured adiabatic electron affinities of transition metals' compounds (mostly oxides and carbonyls, with only two halides), ωB97M-V is off by a mean of 0.20 eV (9.8%), which passes the limit of 12% that was set beforehand, as do its trends."], "members": [{"member": "IrF", "note": "The spin–orbit shift, which is only rough for a transition metal's ions, is 0.40 eV for this value.", "ωB97M-V": 1.61, "PBE0-D3(BJ)": 1.73, "r²SCAN-D4": 1.78, "B2GP-PLYP-D3(BJ)": 1.75, "CCSD(T)": 1.91}, {"member": "IrHF", "note": "The quartet of IrHF lies too close to its doublet to be sure of its spin.", "ωB97M-V": 2.57, "PBE0-D3(BJ)": 2.51, "r²SCAN-D4": 2.59, "B2GP-PLYP-D3(BJ)": 2.63, "CCSD(T)": 2.64}, {"member": "IrH2F", "ωB97M-V": 2.27, "PBE0-D3(BJ)": 2.26, "r²SCAN-D4": 2.28, "B2GP-PLYP-D3(BJ)": 2.37, "CCSD(T)": 2.37}], "agreement": {"margin": 0.05, "all methods": {"on_each_member's_sign": {"agree": 3, "disagree": 0}, "on_each_pair's_order": {"agree": 3, "disagree": 0}}, "PBE0-D3(BJ) against ωB97M-V": {"on_each_member's_sign": {"agree": 3, "disagree": 0}, "on_each_pair's_order": {"agree": 3, "disagree": 0}, "mean_difference": 0.0167, "mean_absolute_difference_as_percent_of_the_mean_size": 2.9, "mean_absolute_difference_in_changes_between_members_as_percent_of_their_mean_size": 18.7}, "r²SCAN-D4 against ωB97M-V": {"on_each_member's_sign": {"agree": 3, "disagree": 0}, "on_each_pair's_order": {"agree": 3, "disagree": 0}, "mean_difference": 0.0667, "mean_absolute_difference_as_percent_of_the_mean_size": 3.1, "mean_absolute_difference_in_changes_between_members_as_percent_of_their_mean_size": 16.7}, "B2GP-PLYP-D3(BJ) against ωB97M-V": {"on_each_member's_sign": {"agree": 3, "disagree": 0}, "on_each_pair's_order": {"agree": 3, "disagree": 0}, "mean_difference": 0.1, "mean_absolute_difference_as_percent_of_the_mean_size": 4.7, "mean_absolute_difference_in_changes_between_members_as_percent_of_their_mean_size": 8.3}, "CCSD(T) against ωB97M-V": {"on_each_member's_sign": {"agree": 3, "disagree": 0}, "on_each_pair's_order": {"agree": 3, "disagree": 0}, "mean_difference": 0.157, "mean_absolute_difference_as_percent_of_the_mean_size": 7.3, "mean_absolute_difference_in_changes_between_members_as_percent_of_their_mean_size": 24.0}}}, {"quantity": "the peak of the total cross section for ionisation by electrons, in Å²", "methods_and_checks": ["The binary-encounter-Bethe (BEB) model, on PySCF's Hartree–Fock orbitals with its threshold moved to DFT's ionisation energy, or on G₀W₀'s levels from ωB97X-D3(BJ). Both have core potentials beyond Ne. On 1 measured peak cross section of a transition metal's compound, BEB on Hartree–Fock's levels is off by 0.30 Å² (2.0%), but that is too few to judge."], "members": [{"member": "IrF", "BEB on Hartree–Fock's levels": 6.44, "BEB on G₀W₀'s levels": 8.24}, {"member": "IrHF", "note": "The quartet of IrHF lies too close to its doublet to be sure of its spin.", "BEB on Hartree–Fock's levels": 7.36, "BEB on G₀W₀'s levels": 8.6}, {"member": "IrH2F", "BEB on Hartree–Fock's levels": 7.58, "BEB on G₀W₀'s levels": 8.82}], "agreement": {"BEB on G₀W₀'s levels against BEB on Hartree–Fock's levels": {"on_each_member's_sign": {"agree": 3, "disagree": 0}, "on_each_pair's_order": {"agree": 3, "disagree": 0}, "mean_difference": 1.43, "mean_absolute_difference_as_percent_of_the_mean_size": 20.0, "mean_absolute_difference_in_changes_between_members_as_percent_of_their_mean_size": 49.1}}}, {"quantity": "the mean static electronic polarisability, in Å³", "methods_and_checks": ["ωB97M-V without its VV10 term, in PySCF, with all electrons in x2c-TZVPPall and diffuse functions. The polarisability is the electronic part alone, from the dipole in small static fields. The check that follows covers only the members that are marked as within it. On 16 measured polarisabilities (of hydrides, halides, three metallocenes and OsO4), ωB97M-V is off by a mean of 0.31 Å³ (3.6%), which passes the limit of 6% that was set beforehand, as do its trends."], "members": [{"member": "IrF", "ωB97M-V": 6.17}, {"member": "IrHF", "note": "The quartet of IrHF lies too close to its doublet to be sure of its spin.", "ωB97M-V": 5.71}, {"member": "IrH2F", "ωB97M-V": 5.71}]}]}